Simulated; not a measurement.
{"formula": "In6Se7", "space_group": "P2_1/m", "property": "point defect", "of": {"defect": "interstitial H"}, "method": {"name": "r²SCAN+rVV10 supercell at one k-point, searched from several starting structures in PBEsol, corrected for its size, and set against HSE06's band edges", "program": "VASP 6.6.1, with our DFT code for the band edges and the permittivity, and pydefect 0.10.1 for the correction", "known_error": "Hydrogen's levels were 0.07 eV from measured ones on average in eight semiconductors; formation energies were 0.5 eV off for Schottky and Frenkel pairs, nearly all in halides, and a like calculation of neutral oxygen vacancies was 0.8 eV off; those tests had no host whose gap r²SCAN closes."}, "notes": ["H₂ is taken as no richer than at 1000 K and 1 bar, and all else is at 0 K.", "Only its likeliest places were calculated, so a lower one may have been missed. Only the nearest neighbours are listed, so longer bonds may be left out."], "caution": "Some of these results are doubtful; see the notes after them.", "values": {"host_band_gap_eV": 0.31, "stable_charges": [1, 0], "further_charges_may_be_stable": true, "transition_levels": [{"charges": "+1/0", "above_valence_band_eV": null, "below_conduction_band_eV": null}], "formation_energy_with_fermi_level_at_valence_band_top_eV": {"+1": 1.25, "0": null}, "formation_energy_with_fermi_level_in_mid_gap_eV": 1.41, "growth_for_these_energies": {"favours_the_defect": "most", "chemical_potentials_from_elements_at_0_K_eV": {"H": -0.71}, "in_equilibrium_with": ["H₂ gas at 1000 K and 1 bar"]}}, "structure": {"cell": {"a": 9.465, "b": 4.065, "c": 17.705, "beta": 100.79}, "sites": [["In", "2e", 0.0172, 0.25, 0.1048], ["In", "2e", 0.0679, 0.25, 0.6253], ["In", "2e", 0.328, 0.25, 0.967], ["In", "2e", 0.4709, 0.25, 0.7725], ["In", "2e", 0.6471, 0.25, 0.4529], ["In", "2e", 0.8187, 0.25, 0.6873], ["Se", "2e", 0.1218, 0.25, 0.8412], ["Se", "2e", 0.1637, 0.25, 0.4938], ["Se", "2e", 0.2429, 0.25, 0.2262], ["Se", "2e", 0.5307, 0.25, 0.0933], ["Se", "2e", 0.5559, 0.25, 0.5926], ["Se", "2e", 0.7539, 0.25, 0.3192], ["Se", "2e", 0.8303, 0.25, 0.9674]], "relaxed_in": "r²SCAN+rVV10", "starting_structure": "a calculated one from the Materials Project"}, "ground_state": {"method": "r²SCAN+rVV10", "program": "our DFT code", "energy_above_hull_meV_per_atom": 16, "magnetic_order": "none"}, "notes_on_the_results": {"notes": ["Charges from +1 to −1 were calculated, in a supercell of 78 atoms whose images lie 9.5 Å apart. There, at one mean-value k-point, away from Γ, VASP relaxed 14 defect structures with PBEsol, and then, with r²SCAN+rVV10, the best at each charge that the defect held. A relaxation stops, often at its first step in the second functional, once it is predicted to gain under 4 meV more in the first or 8 meV in the second, and that gain is counted. One that runs out of steps may have up to 50 meV left. The size correction (after Kumagai and Oba) uses a static permittivity of 24 to 55 by axis, from our DFT code's perturbation theory with r²SCAN. That functional gives this crystal a direct gap of only 0.06 eV, so the permittivity is a rough one, from a coarse k-mesh that avoids the points of high symmetry.", "Aligned by the mean electrostatic potential, HSE06's valence-band top lies 0.14 eV below r²SCAN+rVV10's, and its conduction-band bottom 0.14 eV above r²SCAN+rVV10's, whose gap is 0.03 eV with the supercell's settings. Since its bands meet or nearly do, r²SCAN+rVV10's edges needn't be the same states as HSE06's, so whatever rests on them is rough. Unless it is said below, a deep level stays put while those edges move, so its depth changes by that edge's shift.", "The level (+1/0) isn't settled: at a charge of 0, not every starting structure settled in the search for a distortion that traps its electron. It isn't known whether the defect can turn negative.", "At a charge of +1, it has 1 Se at 1.47 Å.", "In r²SCAN+rVV10 the lowest state at a charge of −1 came from the proton's own structure, and lies 0.25 eV below the best from the other starting structures. From +1 to that state the H stays bonded to Se, and the highest filled orbital then has its largest share, 18%, on one In.", "These further numbers aren't settled. A state at a charge of 0 isn't counted, since a carrier might trap itself more deeply. If it is counted, then by r²SCAN+rVV10's own states, at +1, 0 and −1, (+1/0) lies 0.23 eV inside the conduction band. A carrier in a wide orbital is counted from its band edge there, and moves with it from r²SCAN to HSE06. The energy of so spread an electron depends on the cell. At its one k-point, the perfect crystal's lowest empty level lies 0.45 eV above the conduction-band bottom.", "These numbers aren't settled, and are only for information. With the Fermi level at the valence-band top, the formation energy came out at 1.56 eV or less at a charge of 0. A bound isn't a run's energy, but that of the next charge with a weakly bound carrier added.", "With the Fermi level at the valence-band top, the formation energy is 1.98 eV at a charge of −1. By these runs that charge is never stable, and in a larger cell the defect may not keep it.", "The remaining notes are on the crystal's structure and ground state.", "The ground state's bands, in r²SCAN+rVV10, touch or overlap only slightly, and that functional can close a real gap."]}, "run_times": {"this_property": ["Our DFT code, r²SCAN single point (26 atoms, 16 k-points): 12 s on 4 vCPUs (AMD EPYC 9R05).", "Our DFT code, r²SCAN single point (26 atoms, 60 k-points): 17 s on 16 vCPUs (AMD EPYC).", "Our DFT code, r²SCAN single point with band energies, 4 runs (26 atoms): from 14 s (36 k-points, bands at 22 k-points) to 46 s (36 k-points, bands at 113 k-points) on 16 vCPUs (AMD EPYC), summing to 98 s.", "Our DFT code, HSE06 single point with band energies, 2 runs (26 atoms, 18 k-points): 5.1 min (bands at 5 k-points) and 6.7 min (bands at 2 k-points) on 32 vCPUs (AMD EPYC).", "Our DFT code, r²SCAN DFPT permittivity and Born charges with their ground state (26 atoms, 18 k-points): 13 min on 16 vCPUs (AMD EPYC).", "Our DFT code, r²SCAN DFPT Γ-point phonons with their ground state (26 atoms, 18 k-points): 97 min on 16 vCPUs (AMD EPYC).", "pydefect, finite-size charge corrections, 15 runs: 2 to 3 s each on 4 vCPUs (AMD EPYC), summing to 42 s.", "Its runs, timed or not, include those on the perfect crystal, and any on an element, but not those behind its hull of competing phases."]}}